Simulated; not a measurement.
{"formula": "Ir6Sn5B2", "space_group": "P-62m", "property": "Mössbauer parameters", "of": {"nucleus": "193Ir"}, "method": {"name": "r²SCAN", "program": "dft", "known_error": "These runs use's own PAW data, which differ from the ground state's."}, "notes": ["Spin–orbit coupling is left out, which can move the gradients at and beside Ir and Sn. In our tests it moved some heavy elements' by next to nothing, and Bi's in Bi₂Se₃ by over half.", "Where the asymmetry is near 1, the signs and Vzz's axis say little."], "structure": {"cell": {"a": 6.645, "c": 5.611}, "sites": [["Ir", "6i", 0.2536, 0, 0.2456], ["Sn", "2c", "1/3", "2/3", 0], ["Sn", "3g", 0.597, 0, 0.5], ["B", "1a", 0, 0, 0], ["B", "1b", 0, 0, 0.5]], "relaxed_in": "r²SCAN", "starting_structure": "a measured one from the Crystallography Open Database"}, "values": {"sites": {"Ir": {"isomer_shift_mm_per_s": -0.57, "quadrupole_splitting_mm_per_s": -2.33, "Vzz_1e21_V_per_m2": -13.3, "asymmetry": 0.93, "Vzz_axis": "at 41° to its shortest bond (to B)"}}}, "ground_state": {"method": "r²SCAN", "program": "dft", "energy_above_hull_meV_per_atom": 0, "magnetic_order": "none"}, "notes_on_the_results": {"notes": ["The parameters are for atoms at rest. Velocities are for the γ ray of 73 keV. The splitting has the sign of eQVzz, for the ground level's tabulated quadrupole moment Q of +751 mb (Stone, IAEA, INDC(NDS)-0833, 2021).", "By Löwdin's projections in the DFT code, Ir's d orbitals hold 8.07 electrons, and dxy + dx²−y² − (dxz + dyz)/2 − dz² is +0.09, with z along the axis of Vzz. These counts move charge from anions to cations, so they compare only between sites with like neighbours, and to about 0.03 electron. A positive imbalance makes Vzz more positive, but uneven p orbitals, which aren't counted, often outweigh it.", "The isomer shift is against Ir metal, from the density at the nucleus by a straight line that is fitted to the measured shifts of 7 sites. So few sites make the known error itself unsure, and five of them are complex ions, which we calculated in salts of our own choice."]}, "run_times": {"this_property": ["r²SCAN single point with electric field gradients (13 atoms, 1,200 k-points): 80 s on 4 vCPUs (Intel Xeon).", "r²SCAN single point with electric field gradients on a coarser k-mesh as a check (13 atoms, 576 k-points): 38 s on 4 vCPUs (Intel Xeon).", "r²SCAN single point (13 atoms, 576 k-points): 27 s on 4 vCPUs (AMD EPYC).", "Together these used 9.7 vCPU-minutes."]}}